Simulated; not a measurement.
{"formula": "Pb4Zr3TiO12", "space_group": "Pm", "property": "electric field gradients and quadrupole couplings", "method": {"name": "r²SCAN", "program": "dft", "known_error": "In our tests on 74 crystals, 83 quadrupole couplings of various elements lay typically 10% from the measured ones, and within 25% four times in five, though small ones can be far off."}, "notes": ["The gradients are for atoms at rest. Vzz is the tensor's principal value of largest size. A coupling is the size of eQVzz/h, for the isotope's tabulated quadrupole moment Q (Stone, IAEA, INDC(NDS)-0833, 2021). A site's number counts its element's sites in the structure's order.", "Spin–orbit coupling is left out, which can move the gradients at and beside Pb. In our tests it moved some heavy elements' by next to nothing, and Bi's in Bi₂Se₃ by over half.", "We haven't compared a gradient at Pb1, Pb2 and Pb3 with measurement, so the known error doesn't cover it.", "The remaining notes are on the crystal's structure and ground state.", "In a wide-gap oxide of Ti, V, Nb, Ta, Mo or W, the gap in r²SCAN is typically 0 to 15% below the measured edge of absorption, by our tests.", "With spin–orbit coupling a gap in r²SCAN is usually too narrow, so it needn't be nearer the real one than the gap without."], "caution": "Some of these results are doubtful; see the notes after them.", "structure": {"cell": {"a": 4.212, "b": 11.591, "c": 5.823, "beta": 91.01}, "sites": [["Pb", "1a", 0, 0, 0], ["Pb", "1b", -0.0028, 0.5, -0.0048], ["Pb", "2c", 0.9923, 0.2619, 0.4875], ["Zr", "1a", 0.5539, 0, 0.4537], ["Zr", "2c", 0.552, 0.2543, 0.9497], ["Ti", "1b", 0.532, 0.5, 0.451], ["O", "1a", 0.0767, 0, 0.4091], ["O", "1b", 0.1089, 0.5, 0.4264], ["O", "2c", 0.0753, 0.2604, 0.916], ["O", "2c", 0.6038, 0.1205, 0.1707], ["O", "2c", 0.6057, 0.3793, 0.6688], ["O", "2c", 0.6053, 0.1352, 0.6739], ["O", "2c", 0.6121, 0.3836, 0.1927]], "relaxed_in": "r²SCAN", "starting_structure": "a calculated one from the Materials Project"}, "values": {"sites": {"Pb1": {"Vzz_1e21_V_per_m2": -31.0, "asymmetry": 0.1}, "Pb2": {"Vzz_1e21_V_per_m2": -23.3, "asymmetry": 0.72}, "Pb3": {"Vzz_1e21_V_per_m2": -24.9, "asymmetry": 0.34}, "Zr1": {"Vzz_1e21_V_per_m2": 4.32, "asymmetry": 0.49, "isotope": "91Zr", "quadrupole_coupling_size_MHz": 18.4, "highest_NQR_line_MHz": 5.29}, "Zr2": {"Vzz_1e21_V_per_m2": 2.79, "asymmetry": 0.47, "isotope": "91Zr", "quadrupole_coupling_size_MHz": 11.9, "highest_NQR_line_MHz": 3.43}, "Ti": {"Vzz_1e21_V_per_m2": 3.16, "asymmetry": 0.02, "Vzz_axis": "at 24° to its shortest bond (to O)", "isotope": "49Ti", "quadrupole_coupling_size_MHz": 18.9, "highest_NQR_line_MHz": 4.04}, "O1": {"Vzz_1e21_V_per_m2": 2.42, "asymmetry": 0.11, "isotope": "17O", "quadrupole_coupling_size_MHz": 1.5, "highest_NQR_line_MHz": 0.448}, "O2": {"Vzz_1e21_V_per_m2": 0.54, "asymmetry": 0.69, "isotope": "17O", "quadrupole_coupling_size_MHz": 0.333, "highest_NQR_line_MHz": 0.093}, "O3": {"Vzz_1e21_V_per_m2": 1.64, "asymmetry": 0.97, "isotope": "17O", "quadrupole_coupling_size_MHz": 1.02, "highest_NQR_line_MHz": 0.27}, "O4": {"Vzz_1e21_V_per_m2": 1.97, "asymmetry": 0.46, "isotope": "17O", "quadrupole_coupling_size_MHz": 1.22, "highest_NQR_line_MHz": 0.352}, "O5": {"Vzz_1e21_V_per_m2": -1.51, "asymmetry": 0.74, "isotope": "17O", "quadrupole_coupling_size_MHz": 0.934, "highest_NQR_line_MHz": 0.258}, "O6": {"Vzz_1e21_V_per_m2": 1.85, "asymmetry": 0.45, "isotope": "17O", "quadrupole_coupling_size_MHz": 1.15, "highest_NQR_line_MHz": 0.331}, "O7": {"Vzz_1e21_V_per_m2": 1.35, "asymmetry": 0.36, "isotope": "17O", "quadrupole_coupling_size_MHz": 0.835, "highest_NQR_line_MHz": 0.245}}}, "ground_state": {"method": "r²SCAN", "program": "dft", "energy_above_hull_meV_per_atom": 31, "magnetic_order": "none"}, "notes_on_the_results": {"notes": ["Where the asymmetry is near 1, Vzz's sign and axis say little."]}, "run_times": {"this_property": ["r²SCAN single point with electric field gradients (20 atoms, 140 k-points): 13 s on 16 vCPUs (AMD EPYC)."]}}